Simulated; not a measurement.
{"formula": "Mg2CuGe2", "space_group": "C2/m", "property": "Bader charges", "method": {"name": "r²SCAN, with Bader's analysis of the density", "program": "our DFT code", "known_error": "In our tests on over 100 crystals, our DFT code's and VASP's mean charges of an element differed by 0.01 e in the median, and by about 0.3 e at most, in perchlorates, where our DFT code's match a calculation with all the electrons."}, "notes": ["Sites are numbered by element in the order of the structure's list, and are given only where an element's atoms differ by 0.05 e or more.", "A Bader charge is not an oxidation state: in a salt it's usually smaller, and in an alloy it also counts how the atoms share the space.", "Our own script averages the atoms' charges, and gives any maximum of the density on a bond between two like atoms of a non-metal or metalloid to those atoms.", "Electrons between the atoms, as in an electride, count as an atom's unless the density has a maximum there."], "structure": {"cell": {"a": 9.857, "b": 4.116, "c": 9.769, "beta": 117.69}, "sites": [["Mg", "4i", 0.0066, 0, 0.3276], ["Mg", "4i", 0.1867, 0, 0.1076], ["Cu", "4i", 0.278, 0, 0.651], ["Ge", "4i", 0.3582, 0, 0.4335], ["Ge", "4i", 0.4747, 0, 0.1167]], "relaxed_in": "r²SCAN", "starting_structure": "a calculated one from the Alexandria database"}, "values": {"mean_charges_e": {"Mg": 1.61, "Cu": -0.53, "Ge": -1.34}, "charges_of_unlike_sites_e": {"Ge1": -0.97, "Ge2": -1.71}, "mean_basin_volumes_Å3": {"Mg": 6.6, "Cu": 17.8, "Ge": 28.4}}, "ground_state": {"method": "r²SCAN", "program": "our DFT code", "energy_above_hull_meV_per_atom": 72, "magnetic_order": "none"}, "notes_on_the_results": {"notes": ["The remaining notes are on the crystal's structure and ground state.", "The crystal's relaxation began in space group P-1 with 10 atoms in the primitive cell, and ended within 0.03 Å of the higher symmetry of space group C2/m."]}, "run_times": {"this_property": ["Our DFT code, r²SCAN single point with Bader charges (10 atoms, 540 k-points): 25 s on 16 vCPUs (AMD EPYC)."]}}